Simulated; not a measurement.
{"material": "amorphous SiO₂/largely crystalline HfO₂ with an oxide layer of Tb, at 10.9×10¹⁴ cations/cm²", "family": "thinner and thicker dipole layers between amorphous silica and largely crystalline hafnia", "design": {"dopant": "Tb", "codopant": null, "share": 50, "cations": 12}, "added_cations_1e14_per_cm2": {"Tb": 10.88}, "method": "Learned potentials made this structure. NEP89 quenched the two films, and PET-MAD relaxed them, and then, with every mass set to 25 u, melted the middle of the stack at 5000 K, held it at 3200 K for 4.5 ps, cooled it to 1400 K in 9 ps and then to 100 K, and relaxed it. r²SCAN in our DFT code at 500 eV (PAW, Γ point, dipole correction) then relaxed it for up to 12 steps, towards 0.12 eV/Å. Atoms tagged 0 stayed where the potentials put them, and those tagged 2 moved as one body. The undoped stacks' and crystalline oxides' values were calculated beforehand in our DFT code, with the same PAW files. A threshold shift is the vacuum step of a blank, which is the same stack with a layer of HfO₂, less this stack's. The learned potential is poor for open 4f shells, so it melted Y in place of Tb, and only the DFT relaxation tells the two apart. There Tb is trivalent, with its 4f electrons held in the core, so their levels are left out of the gap. The blank's layer has as many cations as this one. What HSE06 adds to the blank is taken from a blank with eight. No cell was tested for whether bonds still join the silica to the hafnia.", "check_against_measurements": "At this dose the method failed its check. With La, Al and Y, mean shifts from the blank were 0.37 V off, where predicting no shift gives 0.29, though the three came out in the measured order. From the stack with no layer, which wasn't the check's zero, they were 0.20 V off. The measured values were interpolated or scaled from other doses, and the other elements and quantities are unchecked at this one. No measured shift was compared for Tb.", "limits": "There is no silicon channel, gate metal or fixed charge, and the layer was put at the interface by hand. The potentials have no explicit long-range electrostatics. PET-MAD's energies favour large dipoles more than r²SCAN's do, so it probably exaggerates differences between layers. The slab's free faces can set its gap. The melt's height is fixed by an assumed volume for each oxide, which the added thickness mostly repeats.", "note": "This is one small glass. Its step scatters from glass to glass by 0.6 to 1.2 V, depending on the layer, so only the mean of many is a prediction. A state's shares are as our DFT code divides it among the atoms, and another division would give other shares.", "caution": "Some of these results are doubtful; see the notes after them.", "zero_of_the_shifts": "The blank only adds HfO₂ to HfO₂, which should shift nothing, yet its vacuum step lies 0.41 ± 0.05 V from that of the stack with no layer, for an unknown cause. So the zero of these shifts is unsure by about that much, and those from the blank were mostly more negative than the measured ones.", "threshold_shift_of_all_cells_V": {"mean": -0.633, "standard_error": 0.089, "cells": 128, "mean_from_the_stack_with_no_layer": -0.223}, "r2SCAN": {"vacuum_step_hafnia_less_silica_eV": -0.601, "slab_gap_eV": 3.622, "highest_filled_state_shares": {"O": 0.95, "Si": 0.0, "Hf": 0.01, "Tb": 0.04}, "lowest_empty_state_shares": {"O": 0.44, "Si": 0.0, "Hf": 0.54, "Tb": 0.02}, "threshold_shift_V": -1.239, "largest_force_left_eV_per_angstrom": 0.1, "dopants": {"Tb": {"effective_coordination_number": 5.11, "oxygen_bond_angstrom": 2.255, "share_of_its_oxygens_on_Si": 0.17, "share_of_its_oxygens_on_Hf": 0.63}}, "Si_O_Si_bridges": 46, "oxygens_on_one_Si": 4, "O_O_bonds": 0}, "structure_from_the_learned_potentials": {"cell_angstrom": [10.5, 10.5, 31.0], "elements": "O O O O O Si Si O O O O O O O Si O O Si O O O Si Si Si Si O O Si O O O Si O Si O O O O O O O Si O O O Si O Si O O Si Si O O Si O Si O O Si Si O O O Si O Si O O Si O Si O O O O Hf Hf O Hf Hf O O O O O O O O Hf O O Hf Hf O Hf O Hf Hf O O O Hf O Hf Hf O Hf O Hf O O O O Hf O Hf Hf O Hf O Hf O Hf O O O O O O O O O O O O O O O Hf Hf Hf O O O O O O Tb Tb O O O Tb O Tb Tb O Tb Tb Tb O O O O O Tb O O Tb O O Tb Tb", "tags": "000100001100000111100001011101001111100100100110101111101101001110011110211212212211111222212122211111211222112122121222111211122212112221212112111111111111111111111111111111", "positions_angstrom": [[8.595, 2.858, 5.374], [7.49, 2.323, 7.685], [4.572, 2.184, 7.969], [4.741, 6.562, 11.917], [8.938, 7.068, 8.626], [7.246, 3.088, 6.276], [4.482, 1.883, 6.38], [7.182, 4.684, 6.558], [1.984, 4.878, 15.577], [4.8, 0.218, 9.602], [0.291, 10.341, 8.039], [3.583, 8.041, 5.923], [9.866, 8.601, 6.333], [5.073, 6.066, 6.487], [10.054, 2.414, 5.977], [10.377, 4.37, 11.799], [2.649, 5.043, 12.149], [4.785, 1.829, 9.548], [3.757, 2.2, 10.825], [5.875, 2.416, 5.696], [7.478, 7.368, 6.524], [3.532, 6.531, 6.527], [8.811, 2.454, 8.607], [5.455, 7.954, 11.399], [6.568, 6.095, 7.061], [8.956, 3.719, 9.573], [2.422, 9.866, 10.573], [4.027, 1.961, 12.48], [2.935, 6.519, 8.047], [3.698, 4.932, 9.82], [10.207, 0.818, 5.639], [3.209, 9.513, 6.51], [5.72, 1.768, 12.512], [0.556, 7.996, 13.507], [9.8, 8.854, 12.976], [0.596, 0.457, 12.12], [8.991, 1.147, 9.513], [2.65, 5.409, 5.713], [6.499, 6.269, 8.682], [6.197, 2.493, 10.038], [4.184, 0.282, 6.135], [2.167, 3.931, 6.254], [1.21, 5.708, 10.043], [8.343, 9.506, 8.152], [10.048, 2.59, 7.587], [7.695, 6.763, 9.705], [7.862, 3.426, 11.94], [9.527, 10.202, 9.049], [8.317, 5.784, 10.835], [0.786, 3.398, 5.55], [4.107, 5.179, 11.351], [2.022, 10.225, 12.082], [9.79, 9.448, 10.446], [4.43, 8.27, 10.178], [1.116, 5.43, 11.664], [2.064, 4.099, 7.888], [3.688, 9.548, 9.595], [3.242, 0.535, 12.804], [1.741, 9.798, 5.915], [8.92, 4.308, 11.062], [8.673, 8.107, 7.357], [3.147, 9.31, 8.113], [0.714, 6.678, 12.585], [5.474, 8.959, 12.654], [9.671, 10.124, 11.947], [3.262, 2.797, 5.849], [2.335, 5.307, 8.959], [6.931, 7.834, 10.681], [8.381, 0.43, 12.329], [6.361, 2.976, 11.581], [0.335, 9.366, 18.379], [0.245, 10.005, 6.449], [3.899, 2.721, 25.559], [4.964, 2.704, 21.922], [7.534, 8.186, 19.874], [1.457, 2.72, 25.619], [8.748, 0.989, 21.476], [2.606, 4.469, 25.194], [9.106, 7.969, 23.605], [0.974, 9.414, 20.255], [0.018, 6.219, 24.095], [9.147, 9.724, 25.555], [5.004, 6.181, 21.948], [1.124, 5.957, 17.945], [5.96, 6.55, 17.817], [4.966, 9.754, 21.893], [0.681, 2.852, 18.193], [9.146, 2.724, 25.558], [6.705, 2.721, 25.612], [2.605, 0.969, 25.193], [6.386, 0.972, 23.794], [7.601, 9.056, 15.306], [7.852, 4.471, 25.186], [3.678, 4.407, 21.432], [1.457, 9.718, 25.618], [0.02, 2.721, 24.089], [9.109, 0.978, 23.601], [0.916, 2.748, 20.275], [3.502, 0.907, 21.455], [3.102, 1.952, 17.362], [9.866, 1.414, 19.848], [2.462, 9.589, 21.722], [2.606, 7.968, 25.195], [7.588, 4.275, 19.725], [1.198, 6.136, 19.891], [5.268, 6.222, 24.085], [6.382, 4.472, 23.795], [7.853, 7.97, 25.187], [6.399, 5.673, 15.118], [6.195, 2.66, 20.137], [3.858, 0.972, 23.607], [8.036, 6.206, 21.691], [6.706, 6.222, 25.611], [3.899, 9.724, 25.565], [8.687, 8.135, 21.502], [3.857, 7.975, 23.608], [3.616, 7.884, 21.504], [7.855, 0.972, 25.185], [1.134, 0.97, 23.803], [0.021, 9.719, 24.088], [10.36, 4.665, 20.421], [8.712, 4.318, 21.468], [4.979, 4.352, 19.872], [5.268, 2.721, 24.086], [7.385, 0.909, 19.867], [2.449, 6.161, 21.596], [7.566, 2.664, 21.727], [1.132, 4.472, 23.808], [1.459, 6.219, 25.626], [3.902, 6.222, 25.562], [10.159, 9.819, 21.825], [6.707, 9.722, 25.613], [7.598, 9.81, 21.822], [2.446, 2.674, 21.673], [9.104, 4.477, 23.602], [3.855, 4.475, 23.605], [9.147, 6.22, 25.566], [1.919, 0.801, 19.909], [1.134, 7.966, 23.806], [6.182, 9.753, 20.146], [5.268, 9.722, 24.089], [6.679, 7.352, 16.041], [6.555, 2.463, 17.955], [6.384, 7.972, 23.796], [4.652, 7.799, 15.72], [9.806, 0.67, 16.624], [4.907, 7.98, 19.992], [2.378, 7.945, 19.682], [3.723, 9.456, 14.752], [6.356, 6.24, 20.046], [5.622, 9.654, 18.114], [8.827, 4.013, 16.7], [8.62, 6.981, 16.738], [1.389, 0.723, 17.597], [10.165, 2.688, 21.998], [4.064, 8.178, 17.898], [6.651, 4.495, 17.057], [3.634, 3.01, 13.568], [8.95, 2.191, 17.885], [10.345, 5.551, 16.269], [9.544, 8.972, 16.514], [4.783, 1.048, 19.889], [2.961, 9.771, 16.731], [10.416, 7.558, 20.638], [4.578, 4.07, 16.484], [5.323, 4.211, 11.819], [6.838, 10.324, 13.72], [5.236, 0.41, 15.077], [1.927, 8.932, 13.144], [3.959, 4.867, 14.68], [0.401, 7.73, 15.072], [2.347, 4.348, 19.782], [4.984, 1.071, 17.187], [2.61, 4.01, 17.536]]}, "structure_after_r2SCAN": {"cell_angstrom": [10.5, 10.5, 31.0], "elements": "O O O O O Si Si O O O O O O O Si O O Si O O O Si Si Si Si O O Si O O O Si O Si O O O O O O O Si O O O Si O Si O O Si Si O O Si O Si O O Si Si O O O Si O Si O O Si O Si O O O O Hf Hf O Hf Hf O O O O O O O O Hf O O Hf Hf O Hf O Hf Hf O O O Hf O Hf Hf O Hf O Hf O O O O Hf O Hf Hf O Hf O Hf O Hf O O O O O O O O O O O O O O O Hf Hf Hf O O O O O O Tb Tb O O O Tb O Tb Tb O Tb Tb Tb O O O O O Tb O O Tb O O Tb Tb", "tags": "000100001100000111100001011101001111100100100110101111101101001110011110211212212211111222212122211111211222112122121222111211122212112221212112111111111111111111111111111111", "positions_angstrom": [[8.595, 2.858, 5.374], [7.49, 2.323, 7.685], [4.572, 2.184, 7.969], [4.77, 6.494, 11.84], [8.938, 7.068, 8.626], [7.246, 3.088, 6.276], [4.482, 1.883, 6.38], [7.182, 4.684, 6.558], [1.848, 4.573, 15.302], [4.86, 0.159, 9.564], [0.291, 10.341, 8.039], [3.583, 8.041, 5.923], [9.866, 8.601, 6.333], [5.073, 6.066, 6.487], [10.054, 2.414, 5.977], [10.378, 4.283, 11.763], [2.625, 5.065, 12.108], [4.81, 1.772, 9.53], [3.75, 2.101, 10.77], [5.875, 2.416, 5.696], [7.478, 7.368, 6.524], [3.532, 6.531, 6.527], [8.811, 2.454, 8.607], [5.473, 7.878, 11.327], [6.568, 6.095, 7.061], [8.923, 3.726, 9.556], [2.447, 9.789, 10.537], [4.019, 1.848, 12.425], [2.935, 6.519, 8.047], [3.684, 4.884, 9.797], [10.207, 0.818, 5.639], [3.209, 9.513, 6.51], [5.707, 1.693, 12.49], [0.492, 7.922, 13.407], [9.764, 8.875, 12.967], [0.629, 0.438, 12.085], [8.996, 1.147, 9.506], [2.65, 5.409, 5.713], [6.499, 6.269, 8.682], [6.213, 2.44, 10.032], [4.184, 0.282, 6.135], [2.167, 3.931, 6.254], [1.175, 5.67, 9.998], [8.343, 9.506, 8.152], [10.048, 2.59, 7.587], [7.714, 6.736, 9.701], [7.844, 3.395, 11.937], [9.527, 10.202, 9.049], [8.323, 5.76, 10.837], [0.786, 3.398, 5.55], [4.097, 5.118, 11.324], [2.028, 10.159, 12.036], [9.805, 9.438, 10.434], [4.47, 8.205, 10.098], [1.084, 5.38, 11.611], [2.064, 4.099, 7.888], [3.728, 9.509, 9.578], [3.28, 0.399, 12.753], [1.741, 9.798, 5.915], [8.9, 4.27, 11.062], [8.673, 8.107, 7.357], [3.147, 9.31, 8.113], [0.581, 6.664, 12.409], [5.46, 8.856, 12.595], [9.687, 10.143, 11.923], [3.262, 2.797, 5.849], [2.335, 5.307, 8.959], [6.97, 7.822, 10.666], [8.396, 0.456, 12.264], [6.35, 2.91, 11.586], [0.333, 8.817, 18.086], [0.245, 10.005, 6.449], [3.839, 2.153, 25.229], [4.909, 2.124, 21.585], [7.537, 7.647, 19.523], [1.398, 2.152, 25.289], [8.715, 0.422, 21.146], [2.547, 3.902, 24.864], [9.047, 7.402, 23.275], [0.939, 8.914, 19.966], [-0.041, 5.651, 23.765], [9.088, 9.157, 25.225], [4.954, 5.624, 21.618], [0.888, 5.414, 17.695], [5.912, 6.075, 17.518], [4.923, 9.218, 21.559], [0.568, 2.308, 17.922], [9.087, 2.156, 25.228], [6.646, 2.154, 25.282], [2.546, 0.402, 24.863], [6.327, 0.404, 23.464], [7.511, 8.567, 15.086], [7.793, 3.904, 24.856], [3.63, 3.863, 21.107], [1.398, 9.15, 25.288], [-0.04, 2.154, 23.759], [9.05, 0.41, 23.271], [0.88, 2.192, 19.977], [3.483, 0.358, 21.128], [2.972, 1.496, 16.878], [9.921, 0.727, 19.55], [2.414, 9.049, 21.418], [2.546, 7.401, 24.865], [7.584, 3.709, 19.381], [1.135, 5.597, 19.614], [5.209, 5.654, 23.755], [6.323, 3.904, 23.465], [7.794, 7.403, 24.857], [6.345, 5.18, 14.815], [6.154, 2.12, 19.82], [3.799, 0.404, 23.277], [7.994, 5.653, 21.355], [6.647, 5.654, 25.281], [3.84, 9.156, 25.235], [8.65, 7.58, 21.185], [3.798, 7.408, 23.278], [3.564, 7.336, 21.189], [7.796, 0.404, 24.855], [1.075, 0.403, 23.473], [-0.038, 9.152, 23.758], [10.339, 4.118, 20.181], [8.662, 3.76, 21.155], [4.963, 3.806, 19.572], [5.209, 2.154, 23.756], [7.391, 0.367, 19.491], [2.404, 5.611, 21.307], [7.52, 2.1, 21.394], [1.073, 3.904, 23.478], [1.4, 5.651, 25.296], [3.842, 5.654, 25.232], [10.108, 9.262, 21.526], [6.648, 9.155, 25.283], [7.546, 9.258, 21.482], [2.403, 2.124, 21.352], [9.044, 3.91, 23.272], [3.796, 3.908, 23.275], [9.088, 5.653, 25.236], [1.96, 0.258, 19.561], [1.075, 7.398, 23.476], [6.166, 9.194, 19.812], [5.208, 9.155, 23.759], [6.599, 6.854, 15.746], [6.449, 1.957, 17.658], [6.325, 7.405, 23.466], [4.507, 7.184, 15.352], [9.681, 0.143, 16.342], [4.882, 7.449, 19.698], [2.337, 7.397, 19.38], [3.795, 9.049, 14.499], [6.319, 5.699, 19.744], [5.619, 9.045, 17.785], [8.744, 3.428, 16.372], [8.493, 6.403, 16.405], [1.308, 0.213, 17.267], [10.105, 2.109, 21.659], [3.993, 7.6, 17.609], [6.6, 4.001, 16.786], [3.547, 2.926, 13.431], [8.844, 1.642, 17.647], [10.207, 5.013, 15.949], [9.428, 8.446, 16.394], [4.771, 0.487, 19.539], [3.038, 9.306, 16.512], [10.39, 7.033, 20.357], [4.44, 3.849, 16.326], [5.297, 4.139, 11.78], [6.947, 10.094, 13.684], [5.256, 0.047, 14.929], [1.879, 8.829, 13.042], [3.93, 4.804, 14.549], [0.377, 7.515, 14.933], [2.308, 3.818, 19.458], [4.848, 0.527, 17.035], [2.455, 3.539, 17.179]]}, "notes_on_the_results": {"known_limit": "Where our DFT code holds a lanthanide's 4f shell in the core, it uses pslibrary's PAW files with an added f projector. That projector was set by agreement with VASP, so a repeat in VASP isn't wholly independent. "}, "run_times": ["melt and quench of 2 cells with the learned potential PET-MAD, 64 runs (174 atoms): 2,714 to 5,619 s each on 4 vCPUs (AMD EPYC, Intel Xeon).", "r²SCAN relaxation in our DFT code, 128 runs (174 atoms): 144 to 793 s each on 16 vCPUs (AMD EPYC, Intel Xeon).", "HSE06 single point in our DFT code, 4 runs (174 atoms): 538 to 1,112 s each on 16 vCPUs (AMD EPYC, Intel Xeon)."]}